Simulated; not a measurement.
{"material": "amorphous Al₀.₇Si₀.₃O₁.₆₅ on monolayer WS₂", "family": "amorphous insulators on monolayer channels", "design": {"channel": "WS2", "host": "Al", "guest": "Si", "share": 0.3, "nitrogen": 0}, "what": "one periodic stack of amorphous Al₀.₇Si₀.₃O₁.₆₅ and monolayer WS₂, with two interfaces", "formula": "Al36W12H8O88S24Si15", "method": "A stack is periodic, with one perfect trigonal prismatic sheet of 12 formula units between the two faces of a film of the insulator. The film was melted and quenched alone by the learned potential PET-MAD, with every mass set to 25 u, and four hydrogens on each face, which extra anions balance (two H₂O in an oxide). Restraints kept it within 21 Å, the anions apart, and each hydrogen on an anion near its face. That potential, with D3's dispersion, laid the sheet on the film and set the stack's height. Then r²SCAN+rVV10 relaxed its atoms for up to about eight steps at Γ, and r²SCAN at one other k-point lined up the sheet and the film's middle by the potentials at their atoms. The insulator's edges are medians over 6 cells of the glass alone, which PET-MAD quenched and r²SCAN relaxed. They are from PBE0 with 1/ε∞ of exact exchange, in one snapshot of PET-MAD's zero-point and 300 K vibrations. The sheet is cut from the 2H crystal, as r²SCAN+rVV10 relaxes that. Its edges are the free sheet's in HSE06, each moved as spin–orbit coupling moves r²SCAN's. The code is our DFT code, but for the crystal, the spin–orbit shifts and the glass's ε∞, which are VASP's.", "check_against_measurements": {"summary": "This method failed its check, against 20 barriers for holes by photoemission on MoS₂ and WS₂ of one or more layers. A change of insulator was 1.31 eV off (root mean square), where 0.5 was allowed and predicting no change gives 1.28. The values were 1.0 eV off, and the worst, one each of TiO₂ and ZnO, 2.5 eV. Three changes of channel on silica were 0.95 eV off, against 0.57. Six conduction edges by internal photoemission were from 0.4 eV too low to 1.4 eV too high. These figures are from before hydrogen was tethered to the anions in the melt. The channel's gap, which the barrier for electrons subtracts, is unchecked, as are the density, the permittivity and the bonds.", "properties": {}}, "caveats": ["The barriers rest on the dipoles of the film's faces, which the potential and the assumed amount of hydrogen set, and the standard errors leave that out. The potential feels no long-range field, and nothing keeps a film unpolarised. So a stack's barriers are for the film's middle, between faces whose own can differ by 2 eV. An insulator that is grown on a sheet may meet it quite differently, and its screening of the sheet's gap isn't included.", "A stack has a gap if r²SCAN gives it over 0.3 eV at its one k-point. The others are averaged in, and the mean is unsound if they are the majority.", "By our own rule, a cell is partly crystallised if its cations' strongest Bragg peak is over half a perfect crystal's. Glassy ones have 0.15 to 0.4 of it, and some lie between.", "The hybrid's gaps of these glasses can miss those of real films by about 2 eV either way. Silica's is 9.9 eV against a measured 8.9 (Afanas'ev and Stesmans, 2000).", "The quick quench leaves defects in some films, such as molecules of water, or silicon with under four anions."], "against_photoemission": "This very pair wasn't compared. In the check's Al₂O₃ on monolayer WS₂, the barrier for holes is 0.32 eV above one group's measured value. This design may miss by another amount.", "this_stack": {"electron_barrier_ev": 1.338, "hole_barrier_ev": 4.439, "r2scan_gap_at_one_k_point_ev": 2.473}, "mean_of_all_stacks": {"electron_barrier_ev": 1.896, "hole_barrier_ev": 3.88, "percent_with_a_gap": 100.0}, "partly_crystallised": false, "strongest_bragg_peak_of_the_cations": 0.281, "closest_pair_across_without_hydrogen": {"atoms": "S–O", "angstrom": 2.95}, "hydrogens_on_no_anion": 0, "oxygens_with_two_or_more_hydrogens": 0, "silicons_with_under_four_anions": 0, "quench_ps": 13.8, "structure_from_learned_potential": {"lattice_angstrom": [[10.97, 0.0, 0.0], [-5.485, 9.5, 0.0], [0.0, 0.0, 27.283]], "sites_fractional": [["W", 0.1653, 0.6632, 0.0572], ["S", 0.8315, 0.3291, 0.0003], ["S", 0.8322, 0.3308, 0.1134], ["W", 0.3316, 0.996, 0.0572], ["S", 0.9989, 0.6634, 0.0003], ["S", 0.9986, 0.6626, 0.1145], ["W", 0.1647, 0.1624, 0.0573], ["S", 0.8309, 0.8285, 0.0001], ["S", 0.8313, 0.8295, 0.1147], ["W", 0.331, 0.4962, 0.0571], ["S", 0.9981, 0.1622, 0.9997], ["S", 0.998, 0.1637, 0.1144], ["W", 0.4981, 0.8295, 0.0572], ["S", 0.165, 0.4968, 0.9996], ["S", 0.1645, 0.4961, 0.1138], ["W", 0.498, 0.3296, 0.0576], ["S", 0.165, 0.9961, 0.0001], ["S", 0.1653, 0.9963, 0.1146], ["W", 0.6645, 0.663, 0.0577], ["S", 0.3317, 0.3296, 0.0002], ["S", 0.3312, 0.3302, 0.1145], ["W", 0.8316, 0.9959, 0.0573], ["S", 0.4983, 0.6627, 0.0001], ["S", 0.4968, 0.6628, 0.1145], ["W", 0.6651, 0.1624, 0.0571], ["S", 0.3319, 0.8297, 1.0], ["S", 0.3315, 0.8294, 0.1144], ["W", 0.8316, 0.4968, 0.0571], ["S", 0.499, 0.1637, 0.0002], ["S", 0.499, 0.1633, 0.1145], ["W", 0.9984, 0.8298, 0.0575], ["S", 0.6638, 0.4964, 0.0008], ["S", 0.6652, 0.4965, 0.1148], ["W", 0.9986, 0.3293, 0.0567], ["S", 0.6649, 0.996, 0.9999], ["S", 0.6646, 0.9962, 0.1144], ["O", 0.611, 0.4532, 0.6421], ["O", 0.9551, 0.3325, 0.4649], ["O", 0.2304, 0.4046, 0.2693], ["O", 0.7079, 0.9686, 0.6105], ["O", 0.92, 0.1659, 0.3888], ["O", 0.8496, 0.2018, 0.7168], ["O", 0.185, 0.5727, 0.3755], ["O", 0.1956, 0.1413, 0.6428], ["O", 0.3885, 0.7906, 0.6245], ["O", 0.031, 0.9452, 0.7097], ["O", 0.2488, 0.6433, 0.2138], ["Al", 0.5514, 0.0951, 0.8252], ["O", 0.69, 0.784, 0.3456], ["O", 0.4672, 0.2313, 0.5777], ["Al", 0.8703, 0.7971, 0.7175], ["O", 0.4418, 0.9335, 0.8486], ["Si", 0.8903, 0.7799, 0.5474], ["O", 0.2358, 0.146, 0.5408], ["Al", 0.2926, 0.1085, 0.6027], ["Al", 0.2633, 0.2415, 0.3848], ["O", 0.5926, 0.0425, 0.7145], ["Al", 0.3077, 0.9233, 0.4732], ["Al", 0.7277, 0.4255, 0.8606], ["Al", 0.1132, 0.5804, 0.4966], ["O", 0.4015, 0.0421, 0.3766], ["O", 0.806, 0.2195, 0.2983], ["Al", 0.0316, 0.3361, 0.7146], ["O", 0.4279, 0.2832, 0.409], ["O", 0.2434, 0.8509, 0.3223], ["O", 0.3279, 0.9479, 0.7007], ["O", 0.6773, 0.9345, 0.2675], ["O", 0.4903, 0.0226, 0.2806], ["Al", 0.0608, 0.114, 0.5357], ["Al", 0.5891, 0.9579, 0.4133], ["Al", 0.8221, 0.1648, 0.6478], ["Si", 0.4029, 0.22, 0.521], ["Al", 0.9882, 0.7428, 0.4346], ["O", 0.4371, 0.6419, 0.2935], ["Al", 0.5455, 0.8327, 0.5918], ["O", 0.4839, 0.2098, 0.6795], ["O", 0.3957, 0.4017, 0.7008], ["Al", 0.6615, 0.092, 0.2645], ["O", 0.4734, 0.1393, 0.7734], ["Al", 0.6535, 0.6267, 0.6252], ["Al", 0.1472, 0.4974, 0.2492], ["O", 0.258, 0.509, 0.6116], ["O", 0.7075, 0.2135, 0.6242], ["O", 0.5115, 0.7539, 0.8069], ["O", 0.891, 0.6403, 0.7208], ["Si", 0.0728, 0.0893, 0.6823], ["O", 0.2632, 0.5656, 0.4693], ["O", 0.9977, 0.3274, 0.648], ["O", 0.3486, 0.6842, 0.8872], ["O", 0.1191, 0.7161, 0.6615], ["O", 0.3239, 0.4225, 0.3598], ["Si", 0.5205, 0.3704, 0.6929], ["O", 0.4365, 0.8821, 0.4496], ["O", 0.5145, 0.7794, 0.5332], ["Al", 0.8544, 0.411, 0.4404], ["Al", 0.246, 0.4858, 0.4079], ["O", 0.4098, 0.1003, 0.4896], ["Si", 0.7184, 0.6789, 0.3768], ["Si", 0.9971, 0.2218, 0.4403], ["Al", 0.5052, 0.3142, 0.8026], ["O", 0.1618, 0.8934, 0.438], ["O", 0.889, 0.5083, 0.6388], ["Al", 0.5684, 0.7986, 0.3131], ["Al", 0.6905, 0.8185, 0.8004], ["Al", 0.8322, 0.9166, 0.6193], ["Al", 0.5548, 0.4252, 0.4452], ["O", 0.5834, 0.2531, 0.8527], ["O", 0.7834, 0.8677, 0.8547], ["O", 0.7551, 0.9428, 0.7503], ["O", 0.7338, 0.7102, 0.5698], ["O", 0.3321, 0.6375, 0.7018], ["Al", 0.5461, 0.2161, 0.3925], ["O", 0.6754, 0.3624, 0.4396], ["Al", 0.1786, 0.9188, 0.3696], ["O", 0.2385, 0.7609, 0.5083], ["O", 0.1098, 0.2172, 0.7194], ["Al", 0.8472, 0.904, 0.4497], ["O", 0.6195, 0.4104, 0.741], ["Si", 0.373, 0.4748, 0.3007], ["O", 0.4943, 0.4331, 0.2895], ["O", 0.9699, 0.584, 0.4646], ["Al", 0.6428, 0.3159, 0.6039], ["Al", 0.0435, 0.5754, 0.3498], ["Al", 0.8558, 0.3754, 0.2579], ["O", 0.9553, 0.9449, 0.5687], ["O", 0.9688, 0.6981, 0.5653], ["O", 0.9762, 0.0817, 0.474], ["O", 0.275, 0.9496, 0.5968], ["O", 0.7154, 0.2077, 0.2148], ["O", 0.1689, 0.3026, 0.4289], ["O", 0.9046, 0.804, 0.4891], ["O", 0.0361, 0.5024, 0.5572], ["O", 0.8558, 0.4994, 0.8101], ["O", 0.4689, 0.3762, 0.5012], ["O", 0.0486, 0.251, 0.5562], ["O", 0.9876, 0.3829, 0.2149], ["O", 0.0197, 0.508, 0.2891], ["Al", 0.2722, 0.3404, 0.7503], ["Al", 0.7541, 0.5587, 0.774], ["O", 0.756, 0.7196, 0.7675], ["O", 0.343, 0.2945, 0.7963], ["O", 0.1732, 0.4241, 0.7613], ["O", 0.6653, 0.14, 0.3979], ["Si", 0.4678, 0.0814, 0.7176], ["Si", 0.3912, 0.7712, 0.8348], ["Si", 0.3618, 0.6348, 0.6457], ["O", 0.7105, 0.1202, 0.8032], ["O", 0.2529, 0.706, 0.799], ["Al", 0.277, 0.857, 0.6461], ["O", 0.0296, 0.7186, 0.3733], ["O", 0.8953, 0.4146, 0.3777], ["Si", 0.4077, 0.9502, 0.33], ["O", 0.7886, 0.77, 0.6589], ["O", 0.9299, 0.0672, 0.6538], ["O", 0.6993, 0.9104, 0.4401], ["O", 0.506, 0.8831, 0.353], ["Al", 0.218, 0.5985, 0.7503], ["O", 0.5227, 0.6729, 0.6289], ["O", 0.6046, 0.295, 0.3356], ["O", 0.8666, 0.7937, 0.4053], ["O", 0.7577, 0.433, 0.5586], ["O", 0.7332, 0.571, 0.3409], ["Al", 0.0908, 0.3903, 0.5935], ["O", 0.813, 0.471, 0.9149], ["O", 0.7403, 0.4417, 0.2603], ["Si", 0.7273, 0.0727, 0.7496], ["O", 0.0341, 0.5095, 0.7227], ["O", 0.1644, 0.0717, 0.3647], ["Si", 0.9841, 0.5953, 0.6863], ["Si", 0.9123, 0.5337, 0.5798], ["Si", 0.641, 0.4338, 0.3051], ["O", 0.635, 0.4888, 0.8263], ["Al", 0.8221, 0.2349, 0.3618], ["Al", 0.3889, 0.7404, 0.4913], ["O", 0.6096, 0.5905, 0.4211], ["H", 0.9691, 0.3194, 0.188], ["H", 0.7717, 0.9489, 0.2698], ["H", 0.6474, 0.2184, 0.1958], ["H", 0.3452, 0.6989, 0.2235], ["H", 0.7374, 0.88, 0.8824], ["H", 0.9488, 0.5139, 0.8053], ["H", 0.3432, 0.7386, 0.9138], ["H", 0.8921, 0.5634, 0.9195]]}, "structure_after_r2scan": {"lattice_angstrom": [[10.97, 0.0, 0.0], [-5.485, 9.5, 0.0], [0.0, 0.0, 27.283]], "sites_fractional": [["W", 0.1908, 0.6221, 0.0553], ["S", 0.8571, 0.2881, 0.9975], ["S", 0.8575, 0.2879, 0.1112], ["W", 0.3566, 0.9547, 0.055], ["S", 0.0245, 0.6224, 0.9979], ["S", 0.0237, 0.6216, 0.1128], ["W", 0.1903, 0.1215, 0.0551], ["S", 0.8565, 0.7876, 0.9977], ["S", 0.8572, 0.7889, 0.1128], ["W", 0.3569, 0.455, 0.0553], ["S", 0.0239, 0.1211, 0.9973], ["S", 0.0237, 0.1218, 0.1125], ["W", 0.5234, 0.7886, 0.0551], ["S", 0.1912, 0.4559, 0.9974], ["S", 0.1902, 0.4549, 0.1126], ["W", 0.5234, 0.2887, 0.0554], ["S", 0.1901, 0.9548, 0.9975], ["S", 0.1903, 0.9549, 0.1128], ["W", 0.69, 0.6217, 0.0556], ["S", 0.3571, 0.2886, 0.9977], ["S", 0.3566, 0.2882, 0.1128], ["W", 0.8571, 0.955, 0.055], ["S", 0.5237, 0.6216, 0.9978], ["S", 0.5231, 0.622, 0.1129], ["W", 0.69, 0.121, 0.0548], ["S", 0.3569, 0.7886, 0.9976], ["S", 0.3573, 0.7889, 0.1127], ["W", 0.857, 0.4556, 0.0548], ["S", 0.5234, 0.122, 0.9975], ["S", 0.5233, 0.1213, 0.1123], ["W", 0.0237, 0.7885, 0.0553], ["S", 0.6891, 0.4554, 0.9982], ["S", 0.6907, 0.4549, 0.113], ["W", 0.0247, 0.2883, 0.0546], ["S", 0.6902, 0.9546, 0.9973], ["S", 0.6903, 0.9551, 0.1126], ["O", 0.6067, 0.4702, 0.6446], ["O", 0.9407, 0.3388, 0.4662], ["O", 0.2169, 0.4157, 0.2718], ["O", 0.7072, 0.9814, 0.6115], ["O", 0.9125, 0.1788, 0.389], ["O", 0.8448, 0.2087, 0.7166], ["O", 0.1744, 0.5838, 0.3774], ["O", 0.1962, 0.1525, 0.6459], ["O", 0.3853, 0.8078, 0.6252], ["O", 0.0271, 0.9531, 0.7113], ["O", 0.2349, 0.6545, 0.2159], ["Al", 0.5449, 0.1, 0.8242], ["O", 0.6792, 0.7991, 0.3469], ["O", 0.4565, 0.2361, 0.5801], ["Al", 0.8641, 0.8091, 0.7209], ["O", 0.4374, 0.9377, 0.8472], ["Si", 0.8862, 0.7938, 0.5486], ["O", 0.2292, 0.1595, 0.541], ["Al", 0.2779, 0.1133, 0.6017], ["Al", 0.2537, 0.2536, 0.3874], ["O", 0.5866, 0.0458, 0.7144], ["Al", 0.3, 0.9361, 0.4742], ["Al", 0.736, 0.4215, 0.8603], ["Al", 0.1048, 0.5949, 0.4986], ["O", 0.3938, 0.056, 0.3799], ["O", 0.7915, 0.2312, 0.2991], ["Al", 0.0273, 0.3436, 0.7153], ["O", 0.4179, 0.2966, 0.4122], ["O", 0.2359, 0.8674, 0.3244], ["O", 0.3281, 0.9754, 0.6961], ["O", 0.6499, 0.9413, 0.2645], ["O", 0.4797, 0.0465, 0.2829], ["Al", 0.0541, 0.1265, 0.5355], ["Al", 0.5808, 0.9721, 0.4141], ["Al", 0.8216, 0.1737, 0.6472], ["Si", 0.3984, 0.2333, 0.5228], ["Al", 0.9775, 0.7524, 0.4358], ["O", 0.4252, 0.6528, 0.2969], ["Al", 0.543, 0.8486, 0.5925], ["O", 0.5056, 0.2347, 0.6794], ["O", 0.3861, 0.4029, 0.7028], ["Al", 0.6475, 0.1065, 0.2641], ["O", 0.4732, 0.1526, 0.7722], ["Al", 0.6475, 0.6414, 0.6279], ["Al", 0.1343, 0.5082, 0.2506], ["O", 0.2523, 0.5289, 0.6073], ["O", 0.7088, 0.2248, 0.6237], ["O", 0.5089, 0.7614, 0.8052], ["O", 0.8871, 0.6522, 0.7229], ["Si", 0.0696, 0.0975, 0.6841], ["O", 0.2529, 0.5775, 0.471], ["O", 0.9977, 0.3375, 0.6489], ["O", 0.3276, 0.6743, 0.8806], ["O", 0.1197, 0.7266, 0.6659], ["O", 0.3122, 0.4329, 0.362], ["Si", 0.5199, 0.3863, 0.6954], ["O", 0.4277, 0.8936, 0.4505], ["O", 0.5087, 0.7948, 0.534], ["Al", 0.844, 0.4203, 0.4422], ["Al", 0.2348, 0.4968, 0.4099], ["O", 0.4041, 0.1134, 0.4909], ["Si", 0.7066, 0.6926, 0.3777], ["Si", 0.9856, 0.2314, 0.4413], ["Al", 0.5066, 0.3291, 0.806], ["O", 0.151, 0.9034, 0.4403], ["O", 0.8859, 0.5214, 0.6409], ["Al", 0.5577, 0.8122, 0.3135], ["Al", 0.6893, 0.8319, 0.8017], ["Al", 0.8278, 0.9238, 0.6202], ["Al", 0.5461, 0.4399, 0.4473], ["O", 0.5793, 0.2567, 0.8528], ["O", 0.7818, 0.8908, 0.8552], ["O", 0.753, 0.9493, 0.7494], ["O", 0.7336, 0.7347, 0.574], ["O", 0.323, 0.6399, 0.7001], ["Al", 0.5376, 0.2306, 0.3951], ["O", 0.6665, 0.3766, 0.4415], ["Al", 0.1678, 0.9297, 0.3717], ["O", 0.2319, 0.7742, 0.5099], ["O", 0.1038, 0.2232, 0.7221], ["Al", 0.8364, 0.9142, 0.4507], ["O", 0.6142, 0.4292, 0.7446], ["Si", 0.3601, 0.4858, 0.3029], ["O", 0.481, 0.4438, 0.2912], ["O", 0.9611, 0.5947, 0.466], ["Al", 0.63, 0.3197, 0.6089], ["Al", 0.0327, 0.5856, 0.3515], ["Al", 0.8436, 0.3883, 0.2586], ["O", 0.9563, 0.9591, 0.5695], ["O", 0.9577, 0.7056, 0.5665], ["O", 0.9663, 0.0909, 0.4747], ["O", 0.2504, 0.9504, 0.5949], ["O", 0.7057, 0.2239, 0.2152], ["O", 0.1582, 0.314, 0.4313], ["O", 0.8923, 0.8121, 0.4902], ["O", 0.0225, 0.5104, 0.558], ["O", 0.8533, 0.4961, 0.807], ["O", 0.4654, 0.391, 0.5044], ["O", 0.0417, 0.2626, 0.5564], ["O", 0.9759, 0.3965, 0.2164], ["O", 0.0076, 0.5185, 0.2911], ["Al", 0.2663, 0.3467, 0.7534], ["Al", 0.7561, 0.5708, 0.7778], ["O", 0.758, 0.7317, 0.7727], ["O", 0.3445, 0.311, 0.7999], ["O", 0.1688, 0.4334, 0.7623], ["O", 0.6582, 0.155, 0.3999], ["Si", 0.4712, 0.0973, 0.7164], ["Si", 0.3851, 0.7763, 0.8321], ["Si", 0.3543, 0.6484, 0.644], ["O", 0.7046, 0.124, 0.8026], ["O", 0.2506, 0.7218, 0.7952], ["Al", 0.2685, 0.8696, 0.6451], ["O", 0.0206, 0.7299, 0.3749], ["O", 0.8853, 0.426, 0.3795], ["Si", 0.3998, 0.9688, 0.3318], ["O", 0.7803, 0.7813, 0.6628], ["O", 0.9293, 0.0762, 0.6541], ["O", 0.6904, 0.9239, 0.4411], ["O", 0.5, 0.9016, 0.3532], ["Al", 0.2116, 0.6059, 0.7491], ["O", 0.5158, 0.686, 0.6286], ["O", 0.593, 0.3099, 0.3385], ["O", 0.8558, 0.8042, 0.4063], ["O", 0.7423, 0.4411, 0.5629], ["O", 0.7214, 0.5852, 0.3417], ["Al", 0.0836, 0.4024, 0.5933], ["O", 0.838, 0.4452, 0.9097], ["O", 0.7281, 0.4544, 0.262], ["Si", 0.7232, 0.0782, 0.7489], ["O", 0.0261, 0.5152, 0.724], ["O", 0.1559, 0.0838, 0.3678], ["Si", 0.9798, 0.6066, 0.6886], ["Si", 0.8995, 0.5408, 0.5817], ["Si", 0.6284, 0.446, 0.3067], ["O", 0.6449, 0.4986, 0.8318], ["Al", 0.8131, 0.2472, 0.3624], ["Al", 0.3812, 0.7528, 0.4925], ["O", 0.5984, 0.6043, 0.4223], ["H", 0.9551, 0.3462, 0.1858], ["H", 0.7293, 0.938, 0.2508], ["H", 0.6424, 0.2331, 0.1931], ["H", 0.3345, 0.7054, 0.2207], ["H", 0.7681, 0.9501, 0.8776], ["H", 0.9389, 0.5001, 0.7967], ["H", 0.392, 0.6486, 0.8946], ["H", 0.9373, 0.5103, 0.9089]]}, "definitions": "The barrier for holes is the channel's valence edge less the insulator's, and that for electrons is the insulator's conduction edge less the channel's. By our own rule, the glass's valence edge passes over one filled level for every 20 anions, which in oxides usually puts it 0.2 to 0.7 eV under the highest, and with nitrogen can put it further. Its conduction edge passes over up to as many empty levels that are spread over fewer than ten atoms.", "run_times": ["r²SCAN and HSE06 on the channel in our DFT code, 2 runs (3 to 12 atoms): 22 to 28 s each on 16 vCPUs (AMD EPYC, Intel Xeon).", "melt, quench and vibrations of the glass with PET-MAD, 6 runs (122 atoms): 1,939 to 2,261 s each on 4 vCPUs (AMD EPYC, Intel Xeon).", "r²SCAN relaxation of the glass in our DFT code, 6 runs (122 atoms): 97 to 336 s each on 16 vCPUs (AMD EPYC, Intel Xeon).", "levels of the glass in our DFT code, once with HSE06 and twice with dielectric-dependent PBE0, 6 runs (122 atoms): 254 to 381 s each on 16 vCPUs (Intel Xeon).", "melt and quench of the film with PET-MAD, 16 runs (147 atoms): 2,359 to 2,968 s each on 4 vCPUs (AMD EPYC).", "relaxation of the sheet on the film with PET-MAD and D3, 16 runs (183 atoms): 228 to 1,044 s each on 4 vCPUs (AMD EPYC, Intel Xeon).", "r²SCAN+rVV10 relaxation of the stack in our DFT code, 16 runs (183 atoms): 60 to 140 s each on 16 vCPUs (AMD EPYC, Intel Xeon)."]}